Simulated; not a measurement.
{"series": "Guests put into the same voids of amorphous Ni₅₀Zr₅₀, in which only the guest changes", "guest": "Ru", "host": "amorphous Ni₅₀Zr₅₀", "what": "One extra Ru atom, put in turn into each cell's roomiest void and the roomiest that lies 4.5 Å or more from that, and the lowest way that was found out of the place in which it comes to rest. That can be the site of a host atom, which it has pushed away. These are single hops, often uphill or with neighbours moving too, and not a path across the film.", "method": "Plane-wave PAW DFT in our DFT code, in neutral cells at the host's own lattice, with a Gaussian smearing of 0.1 eV and no vibrational terms. r²SCAN relaxed the atoms to about 0.025 eV/Å, and ran climbing-image elastic bands to 0.06, at the one k-point (¼, ¼, ¼) and without the program's default test that a top has only one unstable direction. Its energies are single points with a search for lower electronic states, on a shifted 2×2×2 mesh, with a smooth cutoff centred on 510 eV, and are extrapolated to no smearing. PBEsol and RPBE have the same structures, scaled to the host's volume in that functional, with no relaxation or search of their own, so a very low barrier can come out negative. They start from r²SCAN's state, or for a foreign guest from V to Ni afresh, with a moment on it.", "search": "The learned potential PET-MAD-S 1.6 let the guest fall, up to six times, to any lower state that it found within 2 Å or behind a barrier under 0.3 eV. It then pulled it in up to 16 directions until it rested in a well 2 Å or more away, and relaxed up to six of those paths. r²SCAN ran up to four of the lowest. From r²SCAN's start, another learned potential then made bands to up to 32 points around the guest, and r²SCAN ran up to three of the lowest. Where r²SCAN met a lower start, both searches proposed again from there, for up to six rounds in all. r²SCAN's lowest band from the last start that moves the guest 1.8 Å or more is given, with any that ends in a well preferred. In 1 of the voids a like guest's result pointed to a much lower path or site, so its path, or its whole structure with this guest in its place, was tried too, with more rounds from any lower start. ", "definitions": "The solution energy is the cell's with the guest, less the host's and that of an atom of the guest's element. Where the host relaxed to a lower state once the guest was taken out, that state is the reference (host_settled_by_eV). The barrier is the path's top over its start, and the top over the element is the sum of those two. Any settling of the glass along the path counts in its top and end. An element's reference is its crystal, relaxed in each functional: hexagonal close-packed Ru. A rate is (kT/h) exp(−barrier/kT), with that prefactor assumed, for a guest that is already at the start. It ignores the hop back, and so is no rate of diffusion. Neighbours lie within 0.45 Å of the sum of the two covalent radii. Charges and volumes are Bader's, and are null where the program warned of unstable basins at or beside the guest, and for Be, whose charges proved erratic. Moments are Hirshfeld's, and in a host that is otherwise no magnet a small one on the cell alone may be an artefact. atoms_near lists those within 3.6 Å of the guest, by their x, y and z from it in Å. band is at the one k-point, and gives each image's distance of the guest from its start in Å, and its energy in eV. Of the other bands, an unfinished one was usually stopped as too high, so its top is no saddle, and one to no well ends under 0.05 eV below its top. band's_warnings are the program's own codes. estimated_change_at_a_relaxed_volume_eV comes from the pressures and the bulk modulus, and isn't included in any value.", "lab_check": "This missed its check. In 16 scored cases in glasses of metals alone, the main method's mean barrier was on average 48% from the measured activation energy of diffusion (Hahn et al., 1987; Dörner and Mehrer, 1991; Sharma et al., 1994; Faupel et al., 2003; Rigoni et al., 2024), and too low in all, where our mark was 20%. So these single hops' barriers and rates shouldn't be taken for those of long-range diffusion. Changes between guests in one glass were off by a mean of 0.18 eV, or 65% of their measured size, and 8 of the 8 over 0.3 eV had the right sign. Ag's mean barrier in CuZr was 32% over a doubtful measurement that we had set aside beforehand. No solution energy was checked.", "known_errors": "Sites differ, so in nitrides and carbides a case's mean solution energy has a standard error of about 0.24 eV (34% of its typical size), and its mean barrier one of 0.23 eV (18%). In other hosts those are 0.16 eV (26%) and 0.18 eV (16%). A missed path leaves a barrier too high, and a missed site leaves a solution energy too high and usually its barrier too low. A settling of the glass that no run exposed counts as binding, and leaves a solution energy too low. The later rounds of the search lowered the first round's top by over 0.1 eV in 161 of 791 voids. In 5% of hops the motion across the top is chiefly the host's, so the barrier of the guest's own step may differ. In 15 cases, a search twice as hard from another seed moved 90 solution energies by a mean of 0.24 eV (31% of their mean size): 22 down and 14 up by over 0.1 eV, and at worst by 2.0. It moved 88 barriers by a mean of 0.29 eV (22% of their mean size): 22 down and 24 up by over 0.1 eV, and at worst by 2.5. It moved those 15 cases' mean barriers by a mean of 0.16 eV (12% of their mean size). Going from the one k-point to the mesh moved 1309 barriers of voids and vacancies by a mean of 0.05 eV (5% of their mean size), and a 3×3×3 mesh then moved 16 voids' barriers by a mean of 0.02 eV (1% of their mean size). VASP's r²SCAN, on the same structures, differed from 23 barriers by a mean of 0.005 eV (0.5% of their mean size). The test of a top's order left 13 voids' barriers unchanged, 12 of them in metallic glasses. Three more, in trial cells of nitrides, gave no comparison, as the repeat found a lower start. No larger cell was tried.", "the_host": {"cells": "3 periodic cells with no surface, chosen from four or five for a low energy and no strong Bragg peak, though so small a cell can be partly ordered or demixed. Learned potentials quenched them from the melt (NEP89, under 1 GPa, at about 1, 20 and 30 K/ps). The learned PET-MAD-S 1.6 annealed each briefly and kept whichever of 380 or more local disturbances, swaps of unlike atoms among them, lowered it, and r²SCAN relaxed it to about zero stress. Such a glass can still settle further, and a deposited film can be more porous, less pure or crystalline.", "atoms_in_a_cell": {"Ni": 50, "Zr": 50}, "in_r²SCAN_without_spin": {"density_g_cm3": 7.52, "one_cell's_rough_bulk_modulus_GPa": 140, "states_at_the_Fermi_level_per_eV_and_atom": 0.84, "mean_Bader_charges_e": {"Ni": -1.28, "Zr": 1.28}}}, "over_the_voids": {"solution_energy_eV": {"count": 6, "mean": {"r²SCAN": -0.38, "PBEsol": -0.27, "RPBE": -0.34}, "r²SCAN's_range": [-0.74, -0.15], "r²SCAN's_standard_error": 0.08, "methods'_agreement_beyond_0.05_eV": {"on_each_member's_sign": {"agree": 5, "disagree": 0, "too_close_to_tell": 1}, "on_each_pair's_order": {"agree": 9, "disagree": 1, "too_close_to_tell": 5}}}, "barrier_eV": {"count": 6, "mean": {"r²SCAN": 0.77, "PBEsol": 0.76, "RPBE": 0.67}, "r²SCAN's_range": [0.31, 1.28], "r²SCAN's_standard_error": 0.14, "methods'_agreement_beyond_0.05_eV": {"on_each_member's_sign": {"agree": 6, "disagree": 0}, "on_each_pair's_order": {"agree": 14, "disagree": 0, "too_close_to_tell": 1}}}, "top_over_the_element_eV": {"count": 6, "mean": {"r²SCAN": 0.38, "PBEsol": 0.49, "RPBE": 0.33}, "r²SCAN's_range": [0.16, 0.66], "r²SCAN's_standard_error": 0.08, "methods'_agreement_beyond_0.05_eV": {"on_each_member's_sign": {"agree": 6, "disagree": 0}, "on_each_pair's_order": {"agree": 11, "disagree": 0, "too_close_to_tell": 4}}}}, "voids": [{"cell": 1, "doubts": ["Some of these results are doubtful; see the notes after them."], "solution_energy_eV": {"r²SCAN": -0.33, "PBEsol": -0.23, "RPBE": -0.25}, "barrier_eV": {"r²SCAN": 0.62, "PBEsol": 0.57, "RPBE": 0.55}, "top_over_the_element_eV": {"r²SCAN": 0.29, "PBEsol": 0.34, "RPBE": 0.3}, "end_over_start_eV": {"r²SCAN": -0.12, "PBEsol": -0.05, "RPBE": -0.14}, "log10_of_the_hop's_rate_per_s": {"100 °C": {"r²SCAN": 4.6, "PBEsol": 5.1, "RPBE": 5.4, "spread": 0.8}, "400 °C": {"r²SCAN": 8.5, "PBEsol": 8.9, "RPBE": 9.0, "spread": 0.5}}, "in_r²SCAN": {"start's_distance_from_the_void_Å": 1.2, "at_the_start": {"neighbours": {"Ni": {"count": 5, "shortest_Å": 2.45, "mean_Å": 2.68}, "Zr": {"count": 7, "shortest_Å": 2.52, "mean_Å": 2.97}}, "charge_e": -1.19, "volume_Å³": 20.0, "moment_μB": 0.0, "atoms_near": "Ni 2.33 -0.08 -0.74; Ni -1.88 -0.59 1.57; Zr -0.39 0.57 -2.43; Zr 0.94 0.09 2.40; Ni -2.39 1.19 -0.48; Ni -0.75 -2.59 0.40; Zr -0.37 2.83 -0.06; Zr 0.95 -2.21 -1.60; Ni 1.62 2.01 -1.51; Zr -2.55 -1.43 -0.93; Zr 2.17 -2.25 0.99"}, "host_atoms_displaced_over_1_Å_at_the_start": {}, "rise_in_the_cell's_pressure_on_insertion_GPa": 1.2, "estimated_change_at_a_relaxed_volume_eV": {"solution_energy": -0.05, "barrier": 0.01}, "at_the_top": {"neighbours": {"Ni": {"count": 4, "shortest_Å": 2.44, "mean_Å": 2.72}, "Zr": {"count": 7, "shortest_Å": 2.51, "mean_Å": 2.87}}, "charge_e": -1.33, "volume_Å³": 20.6, "moment_μB": 0.0, "atoms_near": "Ni -1.51 1.33 1.39; Zr 1.59 -0.40 -1.90; Zr 2.30 -0.42 1.17; Ni 1.75 1.91 -0.48; Zr -2.43 0.17 -1.22; Ni -2.26 -0.92 1.22; Zr 0.53 -2.74 0.15; Zr 0.91 2.09 2.03; Zr -0.31 -0.81 2.92; Ni -0.77 -2.09 -2.13; Zr -0.10 2.26 -2.44; Ni -0.56 -0.07 -3.41; Ni -2.06 2.76 -0.61"}, "moving_most_across_the_top": "Ni, 4.0 Å from the guest", "at_the_end": {"neighbours": {"Ni": {"count": 3, "shortest_Å": 2.55, "mean_Å": 2.66}, "Zr": {"count": 8, "shortest_Å": 2.53, "mean_Å": 2.93}}, "charge_e": -1.55, "volume_Å³": 21.4, "moment_μB": 0.0}, "jump_Å": 2.18, "neighbours_left_behind": 5, "other_atoms_that_moved_over_1_Å": ["Ni 3.1", "Ni 2.6", "Ni 1.3", "Ni 1.1"], "band": [[0.0, 0.0], [0.4, 0.17], [0.8, 0.41], [1.4, 0.34], [1.6, 0.27], [1.8, 0.6], [1.9], [2.1, 0.65], [2.3, 0.34], [2.3, 0.05], [2.2, -0.1]], "other_bands'_tops_eV": ["0.84", "1.04", "1.04 (unfinished)", "1.04 (unfinished)", "1.17 (unfinished)"], "moved_with_spin": false, "rise_in_the_cell's_pressure_from_start_to_top_GPa": -0.12}, "notes_on_the_results": {"doubts": ["The motion across the top is chiefly that of other atoms, so the barrier of the hopping atom's own step may differ."]}}, {"cell": 1, "solution_energy_eV": {"r²SCAN": -0.15, "PBEsol": 0.0, "RPBE": -0.1}, "barrier_eV": {"r²SCAN": 0.31, "PBEsol": 0.29, "RPBE": 0.24}, "top_over_the_element_eV": {"r²SCAN": 0.16, "PBEsol": 0.29, "RPBE": 0.15}, "end_over_start_eV": {"r²SCAN": 0.2, "PBEsol": 0.1, "RPBE": 0.1}, "log10_of_the_hop's_rate_per_s": {"100 °C": {"r²SCAN": 8.6, "PBEsol": 9.0, "RPBE": 9.6, "spread": 1.0}, "400 °C": {"r²SCAN": 10.8, "PBEsol": 11.0, "RPBE": 11.3, "spread": 0.5}}, "in_r²SCAN": {"start's_distance_from_the_void_Å": 1.3, "at_the_start": {"neighbours": {"Ni": {"count": 5, "shortest_Å": 2.52, "mean_Å": 2.68}, "Zr": {"count": 7, "shortest_Å": 2.53, "mean_Å": 2.96}}, "charge_e": -1.13, "volume_Å³": 20.1, "moment_μB": 0.0, "atoms_near": "Ni 1.48 1.97 0.52; Zr 2.00 0.06 -1.55; Zr -2.44 -0.64 0.26; Ni -0.31 -1.79 -1.79; Ni 0.60 0.69 2.46; Ni 1.44 -2.28 -0.16; Zr 0.12 -1.92 2.05; Zr -0.09 2.56 -1.53; Ni -2.38 1.71 -0.68; Zr -0.95 2.62 1.53; Zr -1.48 0.50 -2.86; Zr 2.96 -0.32 1.67"}, "host_atoms_displaced_over_1_Å_at_the_start": {"Zr": 1}, "rise_in_the_cell's_pressure_on_insertion_GPa": 1.52, "estimated_change_at_a_relaxed_volume_eV": {"solution_energy": -0.08, "barrier": 0.0}, "at_the_top": {"neighbours": {"Ni": {"count": 4, "shortest_Å": 2.49, "mean_Å": 2.58}, "Zr": {"count": 6, "shortest_Å": 2.47, "mean_Å": 2.81}}, "charge_e": -1.35, "volume_Å³": 20.5, "moment_μB": 0.0, "atoms_near": "Zr -2.43 -0.40 -0.19; Ni 0.91 2.32 0.12; Ni 1.03 -2.16 -0.71; Ni 0.24 1.11 2.28; Zr 1.55 0.25 -2.06; Zr -0.43 -1.88 1.78; Zr 2.42 -0.17 1.14; Ni -0.77 -1.33 -2.29; Zr -0.89 2.49 -1.75; Zr -1.42 2.77 1.21"}, "moving_most_across_the_top": "Ni, 2.6 Å from the guest", "at_the_end": {"neighbours": {"Ni": {"count": 4, "shortest_Å": 2.44, "mean_Å": 2.68}, "Zr": {"count": 7, "shortest_Å": 2.5, "mean_Å": 2.87}}, "charge_e": -1.52, "volume_Å³": 21.2, "moment_μB": 0.0}, "jump_Å": 2.18, "neighbours_left_behind": 4, "other_atoms_that_moved_over_1_Å": ["Ni 1.9", "Zr 1.2", "Zr 1.2"], "band": [[0.0, 0.0], [0.3, 0.15], [0.6, 0.26], [0.8, 0.22], [0.9, 0.28], [1.1, 0.14], [1.3, 0.07], [1.5, 0.03], [1.6, 0.21], [1.9, 0.12], [2.2, 0.03]], "other_bands'_tops_eV": ["0.28", "0.74", "0.98", "1.05", "1.05", "1.15 (unfinished)", "1.66 (unfinished)"], "moved_with_spin": false, "rise_in_the_cell's_pressure_from_start_to_top_GPa": -0.02}}, {"cell": 2, "took_the_site_of_a_host_atom": "Ni", "solution_energy_eV": {"r²SCAN": -0.74, "PBEsol": -0.63, "RPBE": -0.62}, "barrier_eV": {"r²SCAN": 1.28, "PBEsol": 1.23, "RPBE": 1.02}, "top_over_the_element_eV": {"r²SCAN": 0.53, "PBEsol": 0.6, "RPBE": 0.4}, "end_over_start_eV": {"r²SCAN": 1.19, "PBEsol": 1.16, "RPBE": 0.95}, "log10_of_the_hop's_rate_per_s": {"100 °C": {"r²SCAN": -4.3, "PBEsol": -3.7, "RPBE": -0.9, "spread": 3.4}, "400 °C": {"r²SCAN": 3.6, "PBEsol": 3.9, "RPBE": 5.5, "spread": 1.9}}, "in_r²SCAN": {"start's_distance_from_the_void_Å": 1.3, "at_the_start": {"neighbours": {"Ni": {"count": 3, "shortest_Å": 2.61, "mean_Å": 2.72}, "Zr": {"count": 8, "shortest_Å": 2.58, "mean_Å": 2.96}}, "charge_e": -1.46, "volume_Å³": 22.0, "moment_μB": 0.0, "atoms_near": "Zr -1.22 2.04 -0.99; Ni 2.11 -0.83 1.29; Zr 2.30 -0.57 -1.17; Zr -2.13 -0.10 1.58; Ni 1.41 1.84 -1.44; Ni 0.40 2.62 0.99; Zr 0.27 -2.77 0.51; Zr -2.39 -1.08 -1.38; Zr -0.01 -0.02 -3.10; Ni -0.10 -2.44 -2.05; Ni 0.44 -1.52 2.90; Zr 0.26 1.20 3.13; Zr 2.92 1.75 0.97"}, "host_atoms_displaced_over_1_Å_at_the_start": {"Ni": 1}, "rise_in_the_cell's_pressure_on_insertion_GPa": 0.89, "estimated_change_at_a_relaxed_volume_eV": {"solution_energy": -0.03, "barrier": -0.03}, "at_the_top": {"neighbours": {"Ni": {"count": 3, "shortest_Å": 2.48, "mean_Å": 2.65}, "Zr": {"count": 6, "shortest_Å": 2.53, "mean_Å": 2.69}}, "charge_e": -1.43, "volume_Å³": 20.8, "moment_μB": 0.0, "atoms_near": "Ni 0.01 -0.13 2.48; Zr 2.35 -0.59 0.71; Zr -0.21 -2.03 -1.54; Zr -0.73 1.73 -1.75; Zr -2.40 0.10 1.03; Zr 0.05 2.24 1.42; Ni 1.64 -0.03 -2.09; Ni -2.29 -0.42 -1.59; Zr -0.40 -2.86 1.41; Ni -2.40 -2.43 -0.11"}, "moving_most_across_the_top": "the guest", "at_the_end": {"neighbours": {"Ni": {"count": 4, "shortest_Å": 2.51, "mean_Å": 2.79}, "Zr": {"count": 6, "shortest_Å": 2.51, "mean_Å": 2.66}}, "charge_e": -1.49, "volume_Å³": 20.8, "moment_μB": 0.0}, "jump_Å": 3.53, "neighbours_left_behind": 8, "other_atoms_that_moved_over_1_Å": ["Ni 1.5"], "band": [[0.0, 0.0], [0.3, 0.29], [0.7, 0.51], [0.9, 0.47], [1.0, 0.4], [1.0, 0.2], [1.1, 0.35], [1.9, 0.78], [2.5, 1.05], [3.1, 1.17], [3.5, 1.09]], "other_bands'_tops_eV": ["1.40", "1.90", "1.10 (to no well)", "1.77 (unfinished)", "1.78 (unfinished)"], "moved_with_spin": false, "rise_in_the_cell's_pressure_from_start_to_top_GPa": 0.36}}, {"cell": 2, "solution_energy_eV": {"r²SCAN": -0.42, "PBEsol": -0.26, "RPBE": -0.35}, "barrier_eV": {"r²SCAN": 0.61, "PBEsol": 0.55, "RPBE": 0.53}, "top_over_the_element_eV": {"r²SCAN": 0.2, "PBEsol": 0.3, "RPBE": 0.19}, "end_over_start_eV": {"r²SCAN": 0.54, "PBEsol": 0.55, "RPBE": 0.53}, "log10_of_the_hop's_rate_per_s": {"100 °C": {"r²SCAN": 4.6, "PBEsol": 5.4, "RPBE": 5.7, "spread": 1.1}, "400 °C": {"r²SCAN": 8.6, "PBEsol": 9.0, "RPBE": 9.2, "spread": 0.6}}, "in_r²SCAN": {"start's_distance_from_the_void_Å": 0.5, "at_the_start": {"neighbours": {"Ni": {"count": 4, "shortest_Å": 2.49, "mean_Å": 2.67}, "Zr": {"count": 7, "shortest_Å": 2.48, "mean_Å": 2.83}}, "charge_e": -1.48, "volume_Å³": 21.1, "moment_μB": 0.0, "atoms_near": "Zr -0.59 2.27 -0.80; Ni -2.47 -0.35 -0.06; Zr 2.36 -0.80 0.40; Zr -0.68 -2.01 1.58; Ni 0.80 -0.10 2.56; Zr -0.36 -1.94 -1.84; Ni 2.04 1.70 -0.63; Ni -1.63 0.21 -2.24; Zr -1.79 0.95 2.08; Zr 1.42 0.53 -2.84; Zr 1.37 2.47 1.74"}, "host_atoms_displaced_over_1_Å_at_the_start": {}, "rise_in_the_cell's_pressure_on_insertion_GPa": 1.21, "estimated_change_at_a_relaxed_volume_eV": {"solution_energy": -0.05, "barrier": 0.0}, "at_the_top": {"neighbours": {"Ni": {"count": 4, "shortest_Å": 2.43, "mean_Å": 2.74}, "Zr": {"count": 6, "shortest_Å": 2.58, "mean_Å": 2.8}}, "charge_e": -1.38, "volume_Å³": 22.3, "moment_μB": 0.0, "atoms_near": "Ni -0.98 2.22 -0.18; Zr -1.70 -1.81 -0.69; Zr 1.47 -1.16 1.77; Ni 0.26 1.13 -2.30; Zr 1.79 -0.90 -1.82; Zr 0.23 1.80 2.17; Ni -2.13 0.69 -1.86; Zr -2.67 0.73 1.02; Ni -1.14 -0.48 2.78; Zr 1.56 2.63 -0.71; Ni 0.71 -3.39 0.46"}, "moving_most_across_the_top": "the guest", "at_the_end": {"neighbours": {"Ni": {"count": 4, "shortest_Å": 2.51, "mean_Å": 2.74}, "Zr": {"count": 8, "shortest_Å": 2.55, "mean_Å": 3.06}}, "charge_e": -1.32, "volume_Å³": 22.2, "moment_μB": 0.0}, "jump_Å": 2.59, "neighbours_left_behind": 5, "other_atoms_that_moved_over_1_Å": ["Ni 1.4"], "band": [[0.0, 0.0], [0.2, 0.07], [0.6, 0.06], [1.1, 0.28], [1.8, 0.63], [2.3, 0.66], [2.5, 0.6], [2.6, 0.57]], "other_bands'_tops_eV": ["0.83", "0.83", "1.41", "0.63 (to no well)", "1.22 (unfinished)"], "moved_with_spin": false, "rise_in_the_cell's_pressure_from_start_to_top_GPa": 0.01}}, {"cell": 3, "took_the_site_of_a_host_atom": "Ni", "solution_energy_eV": {"r²SCAN": -0.3, "PBEsol": -0.27, "RPBE": -0.37}, "barrier_eV": {"r²SCAN": 0.76, "PBEsol": 0.83, "RPBE": 0.7}, "top_over_the_element_eV": {"r²SCAN": 0.46, "PBEsol": 0.56, "RPBE": 0.34}, "end_over_start_eV": {"r²SCAN": 0.32, "PBEsol": 0.39, "RPBE": 0.32}, "log10_of_the_hop's_rate_per_s": {"100 °C": {"r²SCAN": 2.6, "PBEsol": 1.7, "RPBE": 3.4, "spread": 1.7}, "400 °C": {"r²SCAN": 7.5, "PBEsol": 6.9, "RPBE": 7.9, "spread": 1.0}}, "host_settled_by_eV": {"r²SCAN": 0.12}, "in_r²SCAN": {"start's_distance_from_the_void_Å": 2.6, "at_the_start": {"neighbours": {"Ni": {"count": 3, "shortest_Å": 2.6, "mean_Å": 2.67}, "Zr": {"count": 8, "shortest_Å": 2.59, "mean_Å": 2.9}}, "charge_e": -1.7, "volume_Å³": 23.2, "moment_μB": 0.0, "atoms_near": "Zr 2.27 0.28 -1.22; Ni -0.55 -2.44 0.70; Ni -0.27 -0.99 2.42; Zr -0.09 2.45 -1.14; Zr -2.61 -0.23 0.72; Ni 0.21 0.49 -2.72; Zr -0.47 -2.00 -1.89; Zr -0.59 1.86 2.07; Zr 2.23 0.57 1.85; Zr 1.98 -2.44 0.49; Zr -2.38 0.43 -2.37"}, "host_atoms_displaced_over_1_Å_at_the_start": {"Ni": 2}, "rise_in_the_cell's_pressure_on_insertion_GPa": 1.03, "estimated_change_at_a_relaxed_volume_eV": {"solution_energy": -0.04, "barrier": -0.05}, "at_the_top": {"neighbours": {"Ni": {"count": 2, "shortest_Å": 2.49, "mean_Å": 2.56}, "Zr": {"count": 6, "shortest_Å": 2.54, "mean_Å": 2.69}}, "charge_e": -1.54, "volume_Å³": 22.3, "moment_μB": 0.0, "atoms_near": "Ni 1.32 -1.02 1.85; Zr -1.99 -0.96 1.25; Zr 0.53 2.22 -1.26; Ni 0.66 -0.17 -2.54; Zr 0.39 1.37 2.29; Zr -1.82 -0.05 -2.06; Zr 2.63 -0.19 -0.86; Zr 0.21 -2.53 -1.20; Ni 0.03 -2.80 1.65; Ni -3.22 1.15 0.27; Ni -2.12 2.41 -1.31"}, "moving_most_across_the_top": "the guest", "at_the_end": {"neighbours": {"Ni": {"count": 4, "shortest_Å": 2.48, "mean_Å": 2.67}, "Zr": {"count": 6, "shortest_Å": 2.48, "mean_Å": 2.78}}, "charge_e": -1.39, "volume_Å³": 20.2, "moment_μB": 0.0}, "jump_Å": 2.37, "neighbours_left_behind": 5, "other_atoms_that_moved_over_1_Å": ["Ni 2.7", "Ni 1.2"], "band": [[0.0, 0.0], [0.2, 0.11], [0.3, 0.24], [0.7, 0.48], [1.1, 0.76], [1.5, 0.54], [1.8, 0.36], [1.9, 0.4], [2.0, 0.39], [2.2, 0.34], [2.4, 0.27]], "other_bands'_tops_eV": ["0.96 (unfinished)", "1.10 (unfinished)", "1.23 (unfinished)", "1.50 (unfinished)"], "moved_with_spin": false, "rise_in_the_cell's_pressure_from_start_to_top_GPa": 0.51}}, {"cell": 3, "solution_energy_eV": {"r²SCAN": -0.37, "PBEsol": -0.22, "RPBE": -0.33}, "barrier_eV": {"r²SCAN": 1.03, "PBEsol": 1.07, "RPBE": 0.97}, "top_over_the_element_eV": {"r²SCAN": 0.66, "PBEsol": 0.85, "RPBE": 0.64}, "end_over_start_eV": {"r²SCAN": 0.77, "PBEsol": 0.75, "RPBE": 0.78}, "log10_of_the_hop's_rate_per_s": {"100 °C": {"r²SCAN": -1.0, "PBEsol": -1.5, "RPBE": -0.3, "spread": 1.2}, "400 °C": {"r²SCAN": 5.4, "PBEsol": 5.2, "RPBE": 5.9, "spread": 0.7}}, "host_settled_by_eV": {"r²SCAN": 0.12}, "in_r²SCAN": {"start's_distance_from_the_void_Å": 1.1, "at_the_start": {"neighbours": {"Ni": {"count": 5, "shortest_Å": 2.49, "mean_Å": 2.81}, "Zr": {"count": 8, "shortest_Å": 2.53, "mean_Å": 2.96}}, "charge_e": -1.31, "volume_Å³": 20.7, "moment_μB": 0.0, "atoms_near": "Ni 1.55 1.29 1.46; Zr 0.00 -1.40 -2.10; Ni -0.06 2.53 -0.05; Zr -2.40 1.17 0.16; Zr 0.79 -1.16 2.39; Zr 2.73 -0.72 -0.15; Ni -1.90 -0.45 2.14; Zr -1.57 -2.48 0.46; Zr -0.50 1.53 -2.52; Ni -2.42 -0.68 -1.64; Ni 1.11 -2.89 0.38; Zr -0.66 1.93 2.69; Zr 2.60 2.27 -0.92"}, "host_atoms_displaced_over_1_Å_at_the_start": {"Ni": 1, "Zr": 1}, "rise_in_the_cell's_pressure_on_insertion_GPa": 1.32, "estimated_change_at_a_relaxed_volume_eV": {"solution_energy": -0.07, "barrier": -0.03}, "at_the_top": {"neighbours": {"Ni": {"count": 3, "shortest_Å": 2.32, "mean_Å": 2.56}, "Zr": {"count": 6, "shortest_Å": 2.42, "mean_Å": 2.77}}, "charge_e": -1.42, "volume_Å³": 20.9, "moment_μB": 0.0, "atoms_near": "Ni -0.60 0.78 2.10; Zr -1.66 -0.93 -1.50; Ni 1.48 1.30 -1.56; Zr -0.26 -2.37 0.96; Zr 2.43 0.67 0.89; Zr 1.68 -1.43 -1.59; Ni -2.48 1.37 0.30; Zr 0.02 2.85 -0.03; Ni 1.05 -0.77 2.97; Zr -2.73 -0.72 1.84; Ni -0.19 2.30 -2.76"}, "moving_most_across_the_top": "the guest", "at_the_end": {"neighbours": {"Ni": {"count": 4, "shortest_Å": 2.4, "mean_Å": 2.57}, "Zr": {"count": 8, "shortest_Å": 2.33, "mean_Å": 3.03}}, "charge_e": -1.28, "volume_Å³": 20.4, "moment_μB": 0.0}, "jump_Å": 3.32, "neighbours_left_behind": 8, "other_atoms_that_moved_over_1_Å": ["Zr 1.7", "Zr 1.5"], "band": [[0.0, 0.0], [0.0, -0.02], [0.2, 0.16], [1.0, 0.34], [1.6, 0.54], [2.0, 0.57], [2.1, 0.63], [2.2, 0.74], [2.6, 0.99], [3.0, 0.76], [3.3, 0.65]], "band's_warnings": ["neb_end_point"], "other_bands'_tops_eV": ["1.19", "1.45 (unfinished)", "1.45 (unfinished)", "1.56 (unfinished)", "1.71 (unfinished)"], "moved_with_spin": false, "rise_in_the_cell's_pressure_from_start_to_top_GPa": 0.27}}], "run_times": ["a search for paths on the learned potential PET-MAD-S 1.6 (101 atoms): 3,393 s on 16 vCPUs (AMD EPYC).", "r²SCAN relaxations and elastic bands in our DFT code, for a guest in a void, 13 runs (101 atoms): 48 to 111 s each on one H200.", "searches for saddles and their ends with a learned potential, and not DFT, 6 runs (101 atoms): 75 to 197 s each on one shared H100.", "a search for paths on the learned potential PET-MAD-S 1.6 (101 atoms): 3,326 s on 4 vCPUs (AMD EPYC).", "searches for lower electronic states, and single points in r²SCAN, PBEsol and RPBE, in our DFT code, 10 runs (100 to 101 atoms): 38 to 141 s each on one H200.", "r²SCAN relaxations and elastic bands in our DFT code, for a guest in a void, 2 runs (101 atoms): 32 to 35 s each on one H100.", "searches for lower electronic states, and single points in r²SCAN, PBEsol and RPBE, in our DFT code (101 atoms): 117 s on one H100.", "r²SCAN relaxation of an element's crystal in our DFT code (2 atoms): 12 s on 8 vCPUs (AMD EPYC).", "PBEsol relaxation of an element's crystal in our DFT code (2 atoms): 9 s on 8 vCPUs (AMD EPYC).", "RPBE relaxation of an element's crystal in our DFT code (2 atoms): 8 s on 8 vCPUs (AMD EPYC)."]}